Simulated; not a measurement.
{"formula": "ScMg2Au2Zn2", "space_group": "R-3m", "property": "electric field gradients and quadrupole couplings", "method": {"name": "r²SCAN", "program": "dft", "known_error": "These runs use's own PAW data, which differ from the ground state's."}, "notes": ["The gradients are for atoms at rest. Vzz is the tensor's principal value of largest size. A coupling is the size of eQVzz/h, for the isotope's tabulated quadrupole moment Q (Stone, IAEA, INDC(NDS)-0833, 2021).", "Spin–orbit coupling is left out, which can move the gradients at and beside Au. In our tests it moved some heavy elements' by next to nothing, and Bi's in Bi₂Se₃ by over half."], "caution": "Some of these results are doubtful; see the notes after them.", "values": {"sites": {"Sc": {"Vzz_1e21_V_per_m2": 0.84, "asymmetry": 0.0, "isotope": "45Sc", "quadrupole_coupling_size_MHz": 4.47, "highest_NQR_line_MHz": 0.959}, "Mg": {"Vzz_1e21_V_per_m2": -0.45, "asymmetry": 0.0, "isotope": "25Mg", "quadrupole_coupling_size_MHz": 2.19, "highest_NQR_line_MHz": 0.656}, "Au": {"Vzz_1e21_V_per_m2": 23.5, "asymmetry": 0.0, "Vzz_axis": "along c (towards a neighbouring Mg)", "isotope": "197Au", "quadrupole_coupling_size_MHz": 311, "highest_NQR_line_MHz": 155}, "Zn": {"Vzz_1e21_V_per_m2": 8.13, "asymmetry": 0.0, "isotope": "67Zn", "quadrupole_coupling_size_MHz": 24.0, "highest_NQR_line_MHz": 7.19}}}, "structure": {"cell": {"a": 4.491, "c": 21.793}, "sites": [["Sc", "3a", 0, 0, 0], ["Mg", "6c", 0, 0, 0.1327], ["Au", "6c", 0, 0, 0.26], ["Zn", "6c", 0, 0, 0.3966]], "relaxed_in": "r²SCAN", "starting_structure": "a calculated one from the Alexandria database"}, "ground_state": {"method": "r²SCAN", "program": "dft", "energy_above_hull_meV_per_atom": 34, "magnetic_order": "none"}, "notes_on_the_results": {"notes": ["By Löwdin's projections in the DFT code, Au's d orbitals hold 9.72 electrons, and dxy + dx²−y² − (dxz + dyz)/2 − dz² is −0.02, with z along the axis of Vzz. These counts move charge from anions to cations, so they compare only between sites with like neighbours, and to about 0.03 electron. A positive imbalance makes Vzz more positive, but uneven p orbitals, which aren't counted, often outweigh it.", "The gradient at Au is less sure than the known error says. Those of linear gold(I) were 11 to 38% too small, and those of square-planar gold(III) up to 1.9 mm/s off, most of all where the measured one is near zero.", "At Sc, Mg and Zn, a coarser mesh of k-points may change the gradient by up to a quarter, or by 0.04 × 10²¹ V/m² where it is small."]}, "run_times": {"this_property": ["r²SCAN single point with electric field gradients (7 atoms, 2,916 k-points): 1.7 min on 4 vCPUs (Intel Xeon).", "r²SCAN single point with electric field gradients on a coarser k-mesh as a check (7 atoms, 1,372 k-points): 43 s on 4 vCPUs (Intel Xeon).", "r²SCAN single point (7 atoms, 864 k-points): 14 s on 4 vCPUs (AMD EPYC).", "Together these used 10 vCPU-minutes."]}}